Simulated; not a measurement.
{"formula": "Ag2MnSe3", "space_group": "C2/c", "property": "relaxed structure and formation energy", "method": {"name": "r²SCAN", "program": "dft", "known_error": "On magnetic metals in our tests, it missed measured formation enthalpies by 0.08 eV per atom and volumes by 2% on average. Its competing phases and elements may have used any of our builds. Put on one zero, their energies agreed within 0.13 meV per atom in nine of ten, but about one magnetic run in fifty ended in another state."}, "notes": ["A learned potential took the relaxation's first steps, and DFT finished it. No distortion of lower symmetry was looked for, except any that an order of spins or orbitals brings, so the crystal may be unstable against one.", "The hull is built from a list of measured and predicted phases of these elements, in the same method. Most of those were relaxed by a learned potential and then loosely by DFT, which in a few left the potential's cell as it was.", "In our tests the cohesive energies of 22 transition metals missed by 0.4 eV per atom on average, and a compound carries its elements' errors in proportion.", "The states at the Fermi level are averaged over about 0.1 eV.", "A label such as Se1 counts that element's sites, in the structure's order.", "The formation energy is relative to fcc Ag, antiferromagnetic δ-Mn (lower in r²SCAN than its usual form) and trigonal Se.", "Our list of phases has no other structure of this formula, so none was compared.", "Without a U, r²SCAN can turn an insulating sulfide or selenide with moments into a metal, as r²SCAN did GaV₄S₈ in our tests, though most such metals had no gap in HSE06 either.", "r²SCAN can give a metal moments that are too large, or that the real one lacks, and can choose the wrong order."], "caution": "Some of these results are doubtful; see the notes after them.", "values": {"formation_energy_eV_per_atom": -0.334, "energy_above_hull_meV_per_atom": 70, "cohesive_energy_eV_per_atom": 3.09, "band_gap_eV": 0.0, "states_at_fermi_level_per_eV_per_atom": 0.37, "unenhanced_sommerfeld_coefficient_mJ_per_K2_per_mol_of_atoms": 0.88, "density_g_per_cm3": 6.42, "volume_Å3_per_atom": 21.89, "magnetic_order": "ferromagnetic", "kind_of_order_is_decided_in_this_method": true, "net_moment_μB_per_formula_unit": 3.41, "dimensions_of_bonding": 3, "is_polar": false, "nearest_neighbours_Å": {"Mn–Se": 2.5, "Ag–Se": 2.68}, "neighbours": {"Ag": "5 Se at 2.68 to 2.90 Å and 1 Ag at 2.87 Å", "Mn": "5 Se (2 at 2.50, 2 at 2.52 and 1 at 2.53 Å) [MnSe₅ square pyramid]", "Se1": "1 Mn at 2.53 Å and 4 Ag (2 at 2.68 and 2 at 2.69 Å)", "Se2": "2 Mn at 2.50 and 2.52 Å and 3 Ag (1 at 2.72, 1 at 2.80 and 1 at 2.90 Å)"}, "shortest_distances_of_other_pairs_Å": {"Ag–Mn": 3.23, "Mn–Mn": 3.7}, "lowest_mixture_of_other_formulas": [{"formula": "Ag2Se", "space_group": "P2_12_12_1", "share_of_atoms": 0.5, "formation_energy_eV_per_atom": -0.132, "structure_is_from": "the Materials Project"}, {"formula": "MnSe2", "space_group": "P-3m1", "share_of_atoms": 0.5, "formation_energy_eV_per_atom": -0.675, "structure_is_by_analogy": true}], "energy_above_that_mixture_meV_per_atom": 70}, "structure": {"cell": {"a": 11.545, "b": 6.772, "c": 7.007, "beta": 106.43}, "sites": [["Ag", "8f", 0.1631, 0.1303, 0.5579], ["Mn", "4e", 0, 0.5883, 0.25], ["Se", "4e", 0, 0.9615, 0.25], ["Se", "8f", 0.1516, 0.469, 0.0789]], "relaxed_in": "r²SCAN", "before_relaxation": {"source": "a calculated one from the Alexandria database", "space_group": "C2/c", "cell": {"a": 11.59, "b": 6.77, "c": 7.084, "beta": 95.85}, "sites": [["Ag", "8f", 0.1475, 0.1398, 0.4868], ["Mn", "4e", 0, 0.5734, 0.25], ["Se", "4e", 0, 0.9367, 0.25], ["Se", "8f", 0.1428, 0.4613, 0.0324]]}}, "notes_on_the_results": {"notes": ["The crystal's relaxation moved far from the starting structure.", "Through its 5 Se, Ag shares edges with 4 Ag and 2 Mn, and corners with 4 Ag (Ag–Se–Ag 104 to 153°) and 4 Mn. Through its 5 Se, Mn shares edges with 4 Ag and 2 Mn, and corners with 8 Ag.", "The MnSe₂ in the mixture lies 46 meV per atom below a measured form, which is in space group Pa-3 (COD 1010097)."]}, "run_times": {"relaxation_and_ground_state": ["The learned potential PET-OMat, first guess at the structure, which DFT may not use (12 atoms): 10 s on 4 vCPUs (AMD EPYC).", "r²SCAN single point (12 atoms, 36 k-points, spin-polarised): 26 s on 4 vCPUs (Intel Xeon).", "r²SCAN single point, 23 runs (spin-polarised): from 12 s (12 atoms, 144 k-points, light settings) to 3.3 min (24 atoms, 192 k-points) on 16 vCPUs, summing to 18 min.", "r²SCAN relaxation, 4 runs (spin-polarised): from 29 s (12 atoms, 144 k-points, 3 steps) to 4.6 min (12 atoms, 180 k-points, 15 steps) on 16 vCPUs, summing to 10 min.", "r²SCAN single point with band energies (12 atoms, 384 k-points, bands at 242 k-points, spin-polarised): 93 s on 16 vCPUs (Intel Xeon).", "Together these used 8.1 vCPU-hours."]}}